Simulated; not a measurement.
{"formula": "Na", "space_group": "Im-3m", "property": "relaxed structure and ground state", "method": {"name": "OFR2", "program": "VASP 6.6.1", "in_general": "The crystal is relaxed with density functional theory in VASP, a plane-wave PAW code, using OFR2, a meta-GGA functional that takes the density's Laplacian in place of the orbitals' kinetic energy, with spin. DFT starts from a learned potential's guess (PET-MAD or PET-OMat) where that lies near the starting structure, and from the starting structure too where the guess goes far. A few collinear magnetic orders are tried wherever a moment survives, and the relaxation keeps the starting symmetry unless such an order lowers it. All this is at 0 K, for perfectly ordered crystals, without zero-point energy, spin–orbit coupling, a Hubbard U or long-range dispersion forces. VASP gives the energies, forces and stresses, and our own optimiser moves the atoms and the cell, with the stress corrected for the finite cutoff. In our tests 14 of 17 magnets with up to four atoms gave a result, for 4 to 38 core-hours each, and most larger ones hadn't after three hours on 16 CPUs. Its stress missed its energy's slope by enough to move the volumes of elemental H, Mn and Fe by 4 to 5%, and its forces on Zr were noisy by up to 0.08 eV/Å. Two elements that it doesn't take here converged in it to energies that seem too low by over 0.1 eV per atom, and a compound could do the same."}, "values": {"volume_Å3_per_atom": 35.62, "density_g_per_cm3": 1.07, "formation_energy_eV_per_atom": 0.0, "band_gap_eV": 0.0, "magnetic_order": "none"}, "structure": {"cell": {"a": 4.145}, "sites": [["Na", "2a", 0, 0, 0]], "relaxed_in": "OFR2", "starting_structure": "a measured one from the Crystallography Open Database", "before_relaxation": {"space_group": "Im-3m", "cell": {"a": 4.235}, "sites": [["Na", "2a", 0, 0, 0]]}}, "measured": ["Measured at 78 K: a = 4.235 Å (Barrett, Acta Crystallographica, 1956; COD 9011002). The relaxed volume is 6.2% smaller."], "notes_on_the_results": {"notes": ["Relaxed Na: space group Im-3m, 1 atom in the primitive cell, 35.62 Å³ per atom, 1.07 g/cm³", "Neighbours: Na has 14 Na (8 at 3.59 and 6 at 4.15 Å).", "Formation energy: 0.000 eV per atom, from bcc Na (space group Im-3m).", "Magnetism: no moments survive from a start with parallel spins. The first, coarse run had moments, which died in the relaxation.", "Band gap (OFR2): none, so it is a metal. The density of states at the Fermi level, averaged over about 0.1 eV, is 0.46 per eV per atom."]}, "run_times": {"this_calculation": ["VASP, OFR2 single point (1 atom, 5×5×5 k-mesh, spin-polarised, light settings): 35 s on 4 vCPUs (AMD EPYC).", "The learned potential PET-OMat, finite-difference Hessian to precondition DFT's relaxation, 3 runs (1 atom): 7 to 10 s each on 4 vCPUs, summing to 26 s.", "VASP, OFR2 relaxation, 3 runs (1 atom): from 1.8 min (15×15×15 k-mesh, 4 steps) to 23 min (11×11×11 k-mesh, spin-polarised, 6 steps) on 4 vCPUs (AMD EPYC), summing to 44 min.", "VASP, OFR2 single point with band energies (1 atom, 11×11×11 k-mesh, bands at 132 k-points): 43 s on 4 vCPUs (AMD EPYC).", "Together these used 3.0 vCPU-hours."]}}